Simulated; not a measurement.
{"formula": "Ti3WMn2", "space_group": "P4/mmm", "property": "electric field gradients and quadrupole couplings", "method": {"name": "r²SCAN", "program": "dft", "known_error": "In our tests on 74 crystals, none a known magnet or with a U, 83 quadrupole couplings lay typically 10% from the measured ones, but small ones can be far off, and in four salts with nearly degenerate d orbitals Fe's Mössbauer splittings were mostly 1.6 to 3 times too large."}, "notes": ["The gradients are for atoms at rest. Vzz is the tensor's principal value of largest size. A coupling is the size of eQVzz/h, for the isotope's tabulated quadrupole moment Q (Stone, IAEA, INDC(NDS)-0833, 2021). A site's number counts its element's sites in the structure's order.", "Spin–orbit coupling is left out, which can move the gradients at and beside W. In our tests it moved some heavy elements' by next to nothing, and Bi's in Bi₂Se₃ by over half.", "We haven't compared a gradient at W with measurement, so the known error doesn't cover it.", "The gradients are those of the magnetic state, whose order, uneven filling of the orbitals or slight distortion can give a site a gradient or an asymmetry that the structure's symmetry forbids. Where it makes a site's atoms differ, the largest is given. An NQR line leaves out the hyperfine field of that order, which would split it.", "The remaining notes are on the crystal's structure and ground state.", "r²SCAN can give a metal moments that are too large, or that the real one lacks, and can choose the wrong order.", "r²SCAN's large moments on Mn made several metals' volumes over 5% too large in our tests."], "caution": "Some of these results are doubtful; see the notes after them.", "values": {"sites": {"Ti1": {"Vzz_1e21_V_per_m2": 1.35, "asymmetry": 0.0, "isotope": "49Ti", "quadrupole_coupling_size_MHz": 8.08, "highest_NQR_line_MHz": 1.73}, "Ti2": {"Vzz_1e21_V_per_m2": 0.25, "asymmetry": 0.0, "isotope": "49Ti", "quadrupole_coupling_size_MHz": 1.5, "highest_NQR_line_MHz": 0.322}, "W": {"Vzz_1e21_V_per_m2": 12.0, "asymmetry": 0.0}, "Mn": {"Vzz_1e21_V_per_m2": -1.21, "asymmetry": 0.0, "Vzz_axis": "along c (towards a neighbouring Mn)", "isotope": "55Mn", "quadrupole_coupling_size_MHz": 9.66, "highest_NQR_line_MHz": 2.9}}}, "structure": {"cell": {"a": 3.197, "c": 9.078}, "sites": [["Ti", "1a", 0, 0, 0], ["Ti", "2g", 0, 0, 0.3341], ["W", "1d", 0.5, 0.5, 0.5], ["Mn", "2h", 0.5, 0.5, 0.1568]], "relaxed_in": "r²SCAN", "starting_structure": "a calculated one from the Alexandria database"}, "ground_state": {"method": "r²SCAN", "program": "dft", "energy_above_hull_meV_per_atom": 54, "magnetic_order": "antiferromagnetic"}, "notes_on_the_results": {"notes": ["At Mn, a coarser mesh of k-points changes the gradient by 5%.", "By Löwdin's projections, Mn's d orbitals hold 5.73 electrons, and dxy + dx²−y² − (dxz + dyz)/2 − dz² is +0.10, with z along the axis of Vzz. These counts move charge from anions to cations, so they compare only between sites with like neighbours, and to about 0.03 electron. A positive imbalance makes Vzz more positive, but uneven p orbitals, which aren't counted, often outweigh it.", "At Ti1, Ti2 and W, a coarser mesh of k-points may change the gradient by up to a quarter, or by 0.04 × 10²¹ V/m² where it is small."]}, "run_times": {"this_property": ["r²SCAN single point with electric field gradients, 2 runs (12 atoms, spin-polarised): 25 s (484 k-points) and 42 s (1,024 k-points) on 16 vCPUs (AMD EPYC).", "r²SCAN single point (12 atoms, 484 k-points, spin-polarised): 33 s on 16 vCPUs (AMD EPYC).", "Together these used 27 vCPU-minutes."]}}